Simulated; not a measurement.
{"series": "AlN with n Lu on cation sites, in a cell of 48 formula units, stress-free", "what_changes": "the number n", "about": "These values are gathered from the members' own records, and the series may have further members that aren't given here. A pair of members is compared in the methods that have both. The methods disagree on it if two put it in opposite orders, each by more than any stated margin, and it's otherwise too close to tell if one is within that margin. Signs are counted likewise. A percentage is null where the mean size is within the margin. Agreement between methods doesn't show that they're right.", "quantities": [{"quantity": "the rock salt phase's energy over the wurtzite phase's, in meV per formula unit", "methods_and_checks": ["DFT, from structures that the learned potential PET-MAD proposed. Each semilocal functional has its own relaxations, and any other method is a single point on those of r²SCAN+rVV10. Rock salt's cations are always quasi-random. The nearest checks against measurements follow, for r²SCAN+rVV10. The dopant's share past which rock salt is lower than wurtzite, against where it first appears in films: 33% off on 4 values (mark 25%). This missed our marks. It's 49% against 35 to 40% in AlScN, 37% against 58% in ZnMgO, and 19% against 30% in AlCrN."], "members": [{"member": "n = 0 (Al48N48)", "r²SCAN+rVV10": 300.9, "r²SCAN": 342.2, "PBEsol": 208.7, "LDA": 194.0, "HSE06": 290.4, "RPA@r²SCAN": 313.4}, {"member": "n = 2 (Al46Lu2N48)", "r²SCAN+rVV10": 312.2, "r²SCAN": 354.5, "PBEsol": 217.9, "LDA": 204.6, "HSE06": 305.9}, {"member": "n = 4 (Al44Lu4N48)", "r²SCAN+rVV10": 307.5, "r²SCAN": 350.6, "PBEsol": 213.6, "LDA": 200.8, "HSE06": 305.6}, {"member": "n = 8 (Al40Lu8N48)", "r²SCAN+rVV10": 314.3, "r²SCAN": 358.8, "PBEsol": 221.9, "LDA": 210.5, "HSE06": 321.5}, {"member": "n = 12 (Al36Lu12N48)", "r²SCAN+rVV10": 293.9, "r²SCAN": 339.4, "PBEsol": 207.5, "LDA": 195.9, "HSE06": 308.6}, {"member": "n = 16 (Al32Lu16N48)", "r²SCAN+rVV10": 252.5, "r²SCAN": 297.7, "PBEsol": 177.8, "LDA": 166.0, "HSE06": 272.2}, {"member": "n = 20 (Al28Lu20N48)", "r²SCAN+rVV10": 193.5, "r²SCAN": 238.1, "PBEsol": 132.4, "LDA": 119.2, "HSE06": 217.1}, {"member": "n = 24 (Al24Lu24N48)", "r²SCAN+rVV10": 149.2, "r²SCAN": 195.7, "PBEsol": 97.2, "LDA": 82.0, "HSE06": 182.6}], "agreement": {"margin": 2.0, "all methods": {"on_each_member's_sign": {"agree": 8, "disagree": 0}, "on_each_pair's_order": {"agree": 24, "disagree": 3, "too_close_to_tell": 1}}, "r²SCAN against r²SCAN+rVV10": {"on_each_member's_sign": {"agree": 8, "disagree": 0}, "on_each_pair's_order": {"agree": 28, "disagree": 0}, "mean_difference": 44.1, "mean_absolute_difference_as_percent_of_the_mean_size": 16.6, "mean_absolute_difference_in_changes_between_members_as_percent_of_their_mean_size": 3.1}, "PBEsol against r²SCAN+rVV10": {"on_each_member's_sign": {"agree": 8, "disagree": 0}, "on_each_pair's_order": {"agree": 27, "disagree": 0, "too_close_to_tell": 1}, "mean_difference": -80.9, "mean_absolute_difference_as_percent_of_the_mean_size": 30.5, "mean_absolute_difference_in_changes_between_members_as_percent_of_their_mean_size": 27.0}, "LDA against r²SCAN+rVV10": {"on_each_member's_sign": {"agree": 8, "disagree": 0}, "on_each_pair's_order": {"agree": 27, "disagree": 0, "too_close_to_tell": 1}, "mean_difference": -93.9, "mean_absolute_difference_as_percent_of_the_mean_size": 35.4, "mean_absolute_difference_in_changes_between_members_as_percent_of_their_mean_size": 26.7}, "HSE06 against r²SCAN+rVV10": {"on_each_member's_sign": {"agree": 8, "disagree": 0}, "on_each_pair's_order": {"agree": 24, "disagree": 3, "too_close_to_tell": 1}, "mean_difference": 9.99, "mean_absolute_difference_as_percent_of_the_mean_size": 5.5, "mean_absolute_difference_in_changes_between_members_as_percent_of_their_mean_size": 27.5}}}, {"quantity": "the wurtzite phase's gap, in eV", "methods_and_checks": ["DFT, from structures that the learned potential PET-MAD proposed. Each semilocal functional has its own relaxations, and any other method is a single point on those of r²SCAN+rVV10. The gap counts a defect's level. The nearest checks against measurements follow. The HSE06 gap, against AlScN, AlBN, AlYN and ZnMgO films: 12% off on 13 values (mark 10%); the changes are 39% off; 7 of 8 go the right way. This missed our marks."], "members": [{"member": "n = 0 (Al48N48)", "r²SCAN+rVV10": 4.89, "r²SCAN": 4.9, "PBEsol": 4.11, "LDA": 4.42, "HSE06": 5.63, "G₀W₀@r²SCAN": 6.42}, {"member": "n = 2 (Al46Lu2N48)", "r²SCAN+rVV10": 4.73, "r²SCAN": 4.74, "PBEsol": 3.98, "LDA": 4.27, "HSE06": 5.46}, {"member": "n = 4 (Al44Lu4N48)", "r²SCAN+rVV10": 4.41, "r²SCAN": 4.42, "PBEsol": 3.7, "LDA": 3.97, "HSE06": 5.18}, {"member": "n = 8 (Al40Lu8N48)", "r²SCAN+rVV10": 4.15, "r²SCAN": 4.17, "PBEsol": 3.51, "LDA": 3.75, "HSE06": 4.92}, {"member": "n = 12 (Al36Lu12N48)", "r²SCAN+rVV10": 3.75, "r²SCAN": 3.77, "PBEsol": 3.17, "LDA": 3.29, "HSE06": 4.5}, {"member": "n = 16 (Al32Lu16N48)", "r²SCAN+rVV10": 3.54, "r²SCAN": 3.56, "PBEsol": 3.0, "LDA": 3.1, "HSE06": 4.29}, {"member": "n = 20 (Al28Lu20N48)", "r²SCAN+rVV10": 3.31, "r²SCAN": 3.33, "PBEsol": 2.8, "LDA": 2.97, "HSE06": 4.03}, {"member": "n = 24 (Al24Lu24N48)", "r²SCAN+rVV10": 3.17, "r²SCAN": 3.21, "PBEsol": 2.71, "LDA": 2.69, "HSE06": 3.94}], "agreement": {"margin": 0.03, "all methods": {"on_each_member's_sign": {"agree": 8, "disagree": 0}, "on_each_pair's_order": {"agree": 28, "disagree": 0}}, "r²SCAN against r²SCAN+rVV10": {"on_each_member's_sign": {"agree": 8, "disagree": 0}, "on_each_pair's_order": {"agree": 28, "disagree": 0}, "mean_difference": 0.0187, "mean_absolute_difference_as_percent_of_the_mean_size": 0.5, "mean_absolute_difference_in_changes_between_members_as_percent_of_their_mean_size": 1.3}, "PBEsol against r²SCAN+rVV10": {"on_each_member's_sign": {"agree": 8, "disagree": 0}, "on_each_pair's_order": {"agree": 28, "disagree": 0}, "mean_difference": -0.621, "mean_absolute_difference_as_percent_of_the_mean_size": 15.6, "mean_absolute_difference_in_changes_between_members_as_percent_of_their_mean_size": 18.1}, "LDA against r²SCAN+rVV10": {"on_each_member's_sign": {"agree": 8, "disagree": 0}, "on_each_pair's_order": {"agree": 28, "disagree": 0}, "mean_difference": -0.436, "mean_absolute_difference_as_percent_of_the_mean_size": 10.9, "mean_absolute_difference_in_changes_between_members_as_percent_of_their_mean_size": 6.4}, "HSE06 against r²SCAN+rVV10": {"on_each_member's_sign": {"agree": 8, "disagree": 0}, "on_each_pair's_order": {"agree": 28, "disagree": 0}, "mean_difference": 0.75, "mean_absolute_difference_as_percent_of_the_mean_size": 18.8, "mean_absolute_difference_in_changes_between_members_as_percent_of_their_mean_size": 2.9}}}, {"quantity": "the barrier to uniform reversal by the layered hexagonal structure, in meV per formula unit", "methods_and_checks": ["DFT, from structures that the learned potential PET-MAD proposed. Each semilocal functional has its own relaxations, and any other method is a single point on those of r²SCAN+rVV10. A barrier is its top over the starting state, so it leaves out the larger climb from any lower structure on the way. Barriers have no measured values. The nearest checks against measurements follow, for r²SCAN+rVV10. The steepest slope of a uniform reversal's energy against its polarisation, in stress-free cells, against alloy films' coercive fields: 4.0 times as large on 9 values (mark 50%). This missed our marks. In clamped AlScN it's 6 times. Films switch by nuclei and moving walls. That slope's relative changes, against those of coercive fields: the changes are 39% off; 12 of 14 go the right way. This met our marks."], "members": [{"member": "n = 0 (Al48N48)", "r²SCAN+rVV10": 226.2, "r²SCAN": 234.8, "PBEsol": 194.5, "LDA": 194.1, "HSE06": 223.6, "RPA@r²SCAN": 243.0}, {"member": "n = 2 (Al46Lu2N48)", "r²SCAN+rVV10": 217.5, "r²SCAN": 226.4, "PBEsol": 183.8, "LDA": 182.7, "HSE06": 215.6}, {"member": "n = 4 (Al44Lu4N48)", "r²SCAN+rVV10": 204.8, "r²SCAN": 214.0, "PBEsol": 170.0, "LDA": 168.4, "HSE06": 203.7}, {"member": "n = 8 (Al40Lu8N48)", "r²SCAN+rVV10": 203.2, "r²SCAN": 213.4, "PBEsol": 163.1, "LDA": 160.4, "HSE06": 204.8}, {"member": "n = 12 (Al36Lu12N48)", "r²SCAN+rVV10": 191.9, "r²SCAN": 201.9, "PBEsol": 152.4, "LDA": 149.2, "HSE06": 195.3}, {"member": "n = 16 (Al32Lu16N48)", "r²SCAN+rVV10": 167.6, "r²SCAN": 177.6, "PBEsol": 130.6, "LDA": 126.9, "HSE06": 171.9}, {"member": "n = 20 (Al28Lu20N48)", "r²SCAN+rVV10": 128.1, "r²SCAN": 137.1, "PBEsol": 97.6, "LDA": 93.8, "HSE06": 130.2}, {"member": "n = 24 (Al24Lu24N48)", "r²SCAN+rVV10": 109.7, "r²SCAN": 116.8, "PBEsol": 81.7, "LDA": 77.5, "HSE06": 116.7}], "agreement": {"margin": 2.0, "all methods": {"on_each_member's_sign": {"agree": 8, "disagree": 0}, "on_each_pair's_order": {"agree": 27, "disagree": 0, "too_close_to_tell": 1}}, "r²SCAN against r²SCAN+rVV10": {"on_each_member's_sign": {"agree": 8, "disagree": 0}, "on_each_pair's_order": {"agree": 27, "disagree": 0, "too_close_to_tell": 1}, "mean_difference": 9.13, "mean_absolute_difference_as_percent_of_the_mean_size": 5.0, "mean_absolute_difference_in_changes_between_members_as_percent_of_their_mean_size": 2.3}, "PBEsol against r²SCAN+rVV10": {"on_each_member's_sign": {"agree": 8, "disagree": 0}, "on_each_pair's_order": {"agree": 27, "disagree": 0, "too_close_to_tell": 1}, "mean_difference": -34.4, "mean_absolute_difference_as_percent_of_the_mean_size": 19.0, "mean_absolute_difference_in_changes_between_members_as_percent_of_their_mean_size": 10.6}, "LDA against r²SCAN+rVV10": {"on_each_member's_sign": {"agree": 8, "disagree": 0}, "on_each_pair's_order": {"agree": 27, "disagree": 0, "too_close_to_tell": 1}, "mean_difference": -37.0, "mean_absolute_difference_as_percent_of_the_mean_size": 20.4, "mean_absolute_difference_in_changes_between_members_as_percent_of_their_mean_size": 10.7}, "HSE06 against r²SCAN+rVV10": {"on_each_member's_sign": {"agree": 8, "disagree": 0}, "on_each_pair's_order": {"agree": 27, "disagree": 0, "too_close_to_tell": 1}, "mean_difference": 1.6, "mean_absolute_difference_as_percent_of_the_mean_size": 1.7, "mean_absolute_difference_in_changes_between_members_as_percent_of_their_mean_size": 8.1}}}, {"quantity": "the barrier on the lowest free path found, in meV per formula unit", "methods_and_checks": ["DFT, from structures that the learned potential PET-MAD proposed. Each semilocal functional has its own relaxations, and any other method is a single point on those of r²SCAN+rVV10. A barrier is its top over the starting state, so it leaves out the larger climb from any lower structure on the way. On a free path the rows of atoms needn't reverse in step, so its barrier depends on the cell's size. The main method is r²SCAN+rVV10. The other methods have only the saddle that is highest in the main one. Barriers have no measured values. The nearest checks against measurements follow, for r²SCAN+rVV10. The steepest slope of a uniform reversal's energy against its polarisation, in stress-free cells, against alloy films' coercive fields: 4.0 times as large on 9 values (mark 50%). This missed our marks. In clamped AlScN it's 6 times. Films switch by nuclei and moving walls. That slope's relative changes, against those of coercive fields: the changes are 39% off; 12 of 14 go the right way. This met our marks."], "members": [{"member": "n = 0 (Al48N48)", "r²SCAN+rVV10": 95.0, "r²SCAN": 91.4, "PBEsol": 92.5, "LDA": 96.0, "HSE06": 92.0}, {"member": "n = 2 (Al46Lu2N48)", "r²SCAN+rVV10": 86.0, "r²SCAN": 82.3, "PBEsol": 84.3, "LDA": 87.7, "HSE06": 82.5}, {"member": "n = 4 (Al44Lu4N48)", "r²SCAN+rVV10": 77.2, "r²SCAN": 74.0, "PBEsol": 75.3, "LDA": 78.4, "HSE06": 72.7}, {"member": "n = 8 (Al40Lu8N48)", "r²SCAN+rVV10": 76.5, "r²SCAN": 73.6, "PBEsol": 73.8, "LDA": 76.9, "HSE06": 71.6}, {"member": "n = 12 (Al36Lu12N48)", "r²SCAN+rVV10": 72.3, "r²SCAN": 68.0, "PBEsol": 70.3, "LDA": 74.1, "HSE06": 64.9}, {"member": "n = 16 (Al32Lu16N48)", "r²SCAN+rVV10": 52.2, "r²SCAN": 48.9, "PBEsol": 50.4, "LDA": 53.6, "HSE06": 43.4}, {"member": "n = 20 (Al28Lu20N48)", "r²SCAN+rVV10": 52.0, "r²SCAN": 49.1, "PBEsol": 48.9, "LDA": 51.2, "HSE06": 44.2}, {"member": "n = 24 (Al24Lu24N48)", "r²SCAN+rVV10": 43.7, "r²SCAN": 44.3, "PBEsol": 38.5, "LDA": 37.9, "HSE06": 39.4}], "agreement": {"margin": 2.0, "all methods": {"on_each_member's_sign": {"agree": 8, "disagree": 0}, "on_each_pair's_order": {"agree": 26, "disagree": 0, "too_close_to_tell": 2}}, "r²SCAN against r²SCAN+rVV10": {"on_each_member's_sign": {"agree": 8, "disagree": 0}, "on_each_pair's_order": {"agree": 26, "disagree": 0, "too_close_to_tell": 2}, "mean_difference": -2.91, "mean_absolute_difference_as_percent_of_the_mean_size": 4.4, "mean_absolute_difference_in_changes_between_members_as_percent_of_their_mean_size": 6.7}, "PBEsol against r²SCAN+rVV10": {"on_each_member's_sign": {"agree": 8, "disagree": 0}, "on_each_pair's_order": {"agree": 26, "disagree": 0, "too_close_to_tell": 2}, "mean_difference": -2.61, "mean_absolute_difference_as_percent_of_the_mean_size": 3.8, "mean_absolute_difference_in_changes_between_members_as_percent_of_their_mean_size": 5.6}, "LDA against r²SCAN+rVV10": {"on_each_member's_sign": {"agree": 8, "disagree": 0}, "on_each_pair's_order": {"agree": 26, "disagree": 0, "too_close_to_tell": 2}, "mean_difference": 0.113, "mean_absolute_difference_as_percent_of_the_mean_size": 2.5, "mean_absolute_difference_in_changes_between_members_as_percent_of_their_mean_size": 11.3}, "HSE06 against r²SCAN+rVV10": {"on_each_member's_sign": {"agree": 8, "disagree": 0}, "on_each_pair's_order": {"agree": 26, "disagree": 0, "too_close_to_tell": 2}, "mean_difference": -5.53, "mean_absolute_difference_as_percent_of_the_mean_size": 8.0, "mean_absolute_difference_in_changes_between_members_as_percent_of_their_mean_size": 11.8}}}, {"quantity": "the polarisation that reverses by the layered hexagonal structure, in μC/cm²", "methods_and_checks": ["DFT, from structures that the learned potential PET-MAD proposed. Each semilocal functional has its own relaxations, and any other method is a single point on those of r²SCAN+rVV10. The nearest checks against measurements follow, for r²SCAN+rVV10. The polarisation, against the remanent one of AlScN, AlBN, AlYN, AlGdN, GaScN and ZnMgO films: 7% off on 15 values (mark 10%); the changes are 37% off; 6 of 6 go the right way. This met our marks."], "members": [{"member": "n = 0 (Al48N48)", "r²SCAN+rVV10": 135.0, "r²SCAN": 134.7, "PBEsol": 133.8, "LDA": 136.0}, {"member": "n = 2 (Al46Lu2N48)", "r²SCAN+rVV10": 132.0, "r²SCAN": 131.8, "PBEsol": 130.9, "LDA": 133.0}, {"member": "n = 4 (Al44Lu4N48)", "r²SCAN+rVV10": 128.2, "r²SCAN": 128.0, "PBEsol": 127.1, "LDA": 129.1}, {"member": "n = 8 (Al40Lu8N48)", "r²SCAN+rVV10": 121.8, "r²SCAN": 121.7, "PBEsol": 120.8, "LDA": 122.6}, {"member": "n = 12 (Al36Lu12N48)", "r²SCAN+rVV10": 115.1, "r²SCAN": 115.1, "PBEsol": 114.1, "LDA": 115.7}, {"member": "n = 16 (Al32Lu16N48)", "r²SCAN+rVV10": 109.1, "r²SCAN": 109.3, "PBEsol": 108.0, "LDA": 109.4}, {"member": "n = 20 (Al28Lu20N48)", "r²SCAN+rVV10": 103.0, "r²SCAN": 103.6, "PBEsol": 101.9, "LDA": 102.8}, {"member": "n = 24 (Al24Lu24N48)", "r²SCAN+rVV10": 90.1, "r²SCAN": 91.5, "PBEsol": 88.7, "LDA": 88.3}], "agreement": {"margin": 0.3, "all methods": {"on_each_member's_sign": {"agree": 8, "disagree": 0}, "on_each_pair's_order": {"agree": 28, "disagree": 0}}, "r²SCAN against r²SCAN+rVV10": {"on_each_member's_sign": {"agree": 8, "disagree": 0}, "on_each_pair's_order": {"agree": 28, "disagree": 0}, "mean_difference": 0.175, "mean_absolute_difference_as_percent_of_the_mean_size": 0.3, "mean_absolute_difference_in_changes_between_members_as_percent_of_their_mean_size": 3.3}, "PBEsol against r²SCAN+rVV10": {"on_each_member's_sign": {"agree": 8, "disagree": 0}, "on_each_pair's_order": {"agree": 28, "disagree": 0}, "mean_difference": -1.12, "mean_absolute_difference_as_percent_of_the_mean_size": 1.0, "mean_absolute_difference_in_changes_between_members_as_percent_of_their_mean_size": 0.7}, "LDA against r²SCAN+rVV10": {"on_each_member's_sign": {"agree": 8, "disagree": 0}, "on_each_pair's_order": {"agree": 28, "disagree": 0}, "mean_difference": 0.325, "mean_absolute_difference_as_percent_of_the_mean_size": 0.7, "mean_absolute_difference_in_changes_between_members_as_percent_of_their_mean_size": 5.3}}}]}